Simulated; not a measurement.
{"property": "core-level binding energies and their shifts (XPS)", "surface": "β-Si₃N₄(0001) with 6.0 NH₂ and 6.0 NH per nm²", "species": "What this step leaves on the surface.", "step": "First ligand exchange, on β-Si₃N₄(0001) with 6.0 NH₂ and 6.0 NH per nm²: MgCp₂ binds at N–H and loses Cp as CpH", "equation": "N–H* + MgCp₂ → N–Mg(C₅H₅)* + CpH", "notation": "A star marks what is bound to the surface. Cp is cyclopentadienyl.", "molecules": ["MgCp₂, bis(cyclopentadienyl)magnesium", "CpH, cyclopentadiene"], "structure_from": "r²SCAN+rVV10 in our DFT code relaxed it, after a search with a learned potential. In that functional the step's energy is -0.21 eV, where a negative one is downhill. That doesn't show that the step occurs, and the product may have lower forms.", "series": ["Core levels after a step on several surfaces: MgCp₂ binds at X–H and loses Cp as CpH, changing the surface", "Core levels after a step on β-Si₃N₄(0001) with 6.0 NH₂ and 6.0 NH per nm²: M(C₅H₅)₂ binds at N–H and loses Cp as CpH, changing the central atom M", "Core levels after a step on β-Si₃N₄(0001) with 6.0 NH₂ and 6.0 NH per nm²: MgL₂ binds at N–H and loses L as HL, changing the ligand L", "Core levels after a step on β-Si₃N₄(0001) with 6.0 NH₂ and 6.0 NH per nm²: MgCp₂ loses one Cp after another, the first as it arrives from the gas, changing the number of ligands already lost"], "slab": "The slab was cut from the bulk crystal, with five atomic planes. Its lowest layers are held at the bulk's places, and their cut bonds are capped with H. Its top was annealed with the learned potential PET-MAD-S 1.6, and r²SCAN+rVV10 then chose among several forms. Here its cell has 45 Si, 69 N, 49 H, Mg and 5 C in all, on 1.50 nm², which makes 0.67 of the added species per nm². The crystal's own narrow channels run straight through the slab, to its held back.", "definition": "A binding energy is the energy that takes one electron out of that atom's core shell, with the other electrons relaxed and the nuclei held, as in the main line of an X-ray photoelectron spectrum (XPS). It counts from the clean face's vacuum level, with the substrate's own lines held where they are on the clean face, as spectra are aligned in practice. A measured spectrum counts from the sample's Fermi level, and so lies several eV lower, so it's the distances between the lines here, the substrate's included, that compare with one. A shift is this line less the other, so that a positive one is a higher binding energy. Its initial-state part is the change in the depth of the shell's Kohn–Sham level without a hole, and its final-state part is the rest, which is negative where the hole is better screened. Satellites, multiplets and vibrations are left out.", "method": "Plane-wave PAW DFT in VASP 6.6.1, in r²SCAN, HSE06 and PBEsol, all on that one structure, with a cutoff of 450 eV, real-space projectors, Gaussian smearing of 0.05 eV, the Γ point, and the Coulomb kernel cut off across the vacuum. The PAW files are Si_GW, N_GW, H, Mg_GW and C. Each energy is the difference of two self-consistent total energies, with and without the hole (ΔSCF). The hole is spherical and has no spin, and the rest of the core is frozen. The runs have no spin. The electron leaves the slab. Our own classical correction turns the thin slab, with a hole in every cell, into a thick solid with one hole. It treats the hole as a charge in a layered dielectric (after Komsa and Pasquarello, Phys. Rev. Lett. 110, 095505, 2013), whose permittivity is the slab's own answer to a field in r²SCAN. With a hole the bands' fillings are held, with few or no empty bands, so VASP's warnings of too few bands and of their order are expected. The energy is minimised until a step gains under 3 meV, or for at most 16 steps (twice, if those still gain over 30), in PBEsol from the ground state's orbitals, and then in each other functional from the last one's. That aims at the state which grows out of the ground state, though where the hole pulls an empty level down, electrons can drift into it. Charges are Bader's, from critic2, and count the hole's own. They're only a rough guide to a shift, since a hole makes its atom's basin swell, and the border between two atoms of one element moves easily. So a species' gain of Bader electrons overstates what the hole draws from the slab, most of all where its atom is bonded to the surface. A bond here is a distance within about 0.4 Å of the sum of two covalent radii.", "scale": "The calculation gives only differences, so each functional is made to match one measured line of each element, which no shift depends on: Mg 2p3/2 at 49.5 eV from the Fermi level in magnesium (as given by the X-Ray Data Booklet), with HSE06 made to match r²SCAN on MgCp2 gas instead; C 1s at 290.84 eV in CH4 gas (as given by Wang and Chong, 2025); N 1s at 405.52 eV in NH3 gas (as given by Jana and Herbert, 2023); Si 2p3/2 at 107.1 eV in SiH4 gas (our estimate from the 107.3 eV that Ozaki et al., 2016 give for Si 2p, which we take for the doublet's centre). ", "known_errors": "Our lab check was on OH, water and small molecules on oxides, half of them on TiO₂. r²SCAN missed 14 measured shifts between two lines of one element in one sample by 0.30 eV on average, or 11% of their mean size (HSE06 by 0.31 eV and PBEsol by 0.29 eV), and by 1.1 at most, and had the right sign in 14 of the 14 of 0.2 eV or more. It missed 4 distances between lines of unlike elements by 0.34 eV on average, or 0.16% (HSE06 by 0.26 eV and PBEsol by 0.53 eV), and by 0.5 at most. That met our own marks. It had no case like this one, with such a species on this sort of substrate, so these values' errors may be larger. The scale of Mg is set in a metallic crystal, and carries over to other materials less well. On such scales r²SCAN's binding energies of gases were off from measurements by -0.1 to +0.1 eV for Sn, -1.2 to -0.3 eV for Ti, -1.1 to -0.3 eV for Cr, +0.3 to +0.4 eV for Fe and +0.2 to +0.9 eV for Co (at most 0.3%), and no other element was tested. A distance between such a line and another element's has that error too, and shifts between like compounds should be surer. On the molecules by which we chose the PAW files, r²SCAN's shifts differed on average from those of all-electron PySCF, whose whole core relaxes, by 0.29 eV for Mg (12%; 4 molecules; 0.07 eV in the final-state part alone), 0.05 eV for C (1%; 10 molecules; 0.03 eV in the final-state part alone), 0.04 eV for N (1%; 8 molecules; 0.02 eV in the final-state part alone) and 0.18 eV for Si (7%; 6 molecules; 0.11 eV in the final-state part alone). In tests on a few insulators and semiconductors, a line moved by 0.03 eV on average and 0.16 at most with the holes twice as far apart, at the same coverage (21 holes, in PBEsol); by 0.03 eV on average and 0.10 at most with a thicker slab (9 holes, in PBEsol); by 0.01 eV on average and 0.08 at most with a finer k-mesh (15 holes, in PBEsol); by 0.03 eV on average and 0.13 at most with a cutoff of 600 eV and exact projectors (9 holes, in r²SCAN). Between our thin slabs of one compound, the distance of the substrate's own lines from each other varies by up to about 0.4 eV (0.7 in SrTiO₃). No shift of a surface species from a free molecule was checked against measurements, and such a one also has the error of the face's vacuum level. The lines are for this coverage, and include the field of the species in the other cells. In three PBEsol tests outside metals, a quarter of the coverage moved a line by 0.14 to 0.37 eV, or 14 to 27% of the species' change to the vacuum level. A line also depends on its structure: bonds 0.02 Å shorter moved one molecule's Hf 4f by 0.22 eV.", "substrate": {"about": "Its own lines are of a hole on one atom near the clean slab's middle, which is only 4 Å under its outermost atoms, moved by their initial-state shifts to the mean of that element's atoms there.", "binding_energy_eV": {"Si 2p3/2": {"r²SCAN": 104.67, "HSE06": 104.68, "PBEsol": 104.55}, "N 1s": {"r²SCAN": 400.42, "HSE06": 400.44, "PBEsol": 400.55}}, "standard_deviation_of_those_atoms'_levels_in_r²SCAN_eV": {"Si": 0.05, "N": 0.1}, "electronic_permittivity_in_the_slab's_middle_in_r²SCAN": 4.1, "change_of_the_vacuum_level_from_the_clean_face's_in_r²SCAN_eV": 0.76}, "lines": [{"line": "Mg 2p3/2", "atom": "Mg1", "which_is": "Mg in C5H5Mg, bonded to 2 C, and to 3 N of the surface", "atoms_like_it_with_itself": 1, "bond_lengths_ang": {"C": [2.33, 2.38], "surface N": [2.0, 2.22, 2.28]}, "height_over_the_clean_face's_outermost_heavy_atom_ang": 0.1, "binding_energy_eV": {"r²SCAN": 54.01, "HSE06": 54.1, "PBEsol": 53.79}, "shifts": [{"from": "free MgCp2's Mg bonded to 10 C", "eV": {"r²SCAN": -2.65, "HSE06": -2.56, "PBEsol": -2.71}, "initial-state_part_in_r²SCAN_eV": -1.49, "final-state_part_in_r²SCAN_eV": -1.16}], "in_r²SCAN": {"bader_charge_without_and_with_the_hole_e": [1.65, 2.05], "species'_gain_of_bader_electrons_with_the_hole": 0.32, "correction_for_the_hole's_images_already_included_eV": 2.2}}, {"line": "C 1s", "atom": "C2", "which_is": "C in C5H5Mg, bonded to H, 2 C and Mg", "atoms_like_it_with_itself": 2, "bond_lengths_ang": {"H": [1.08], "C": [1.41, 1.44], "Mg": [2.33]}, "height_over_the_clean_face's_outermost_heavy_atom_ang": 2.1, "binding_energy_eV": {"r²SCAN": 287.74, "HSE06": 287.77, "PBEsol": 287.84}, "shifts": [{"from": "free MgCp2's C bonded to H, 2 C and Mg", "eV": {"r²SCAN": -2.23, "HSE06": -2.24, "PBEsol": -2.24}, "initial-state_part_in_r²SCAN_eV": -1.22, "final-state_part_in_r²SCAN_eV": -1.01}], "in_r²SCAN": {"bader_charge_without_and_with_the_hole_e": [-0.23, -1.32], "species'_gain_of_bader_electrons_with_the_hole": 0.1, "correction_for_the_hole's_images_already_included_eV": 2.43}}, {"line": "C 1s", "atom": "C3", "which_is": "C in C5H5Mg, bonded to H and 2 C", "atoms_like_it_with_itself": 3, "bond_lengths_ang": {"H": [1.08], "C": [1.41, 1.41]}, "height_over_the_clean_face's_outermost_heavy_atom_ang": 3.0, "binding_energy_eV": {"r²SCAN": 287.65, "HSE06": 287.67, "PBEsol": 287.74}, "shifts": [{"from": "free MgCp2's C bonded to H, 2 C and Mg", "eV": {"r²SCAN": -2.32, "HSE06": -2.34, "PBEsol": -2.34}, "initial-state_part_in_r²SCAN_eV": -1.35, "final-state_part_in_r²SCAN_eV": -0.97}], "in_r²SCAN": {"bader_charge_without_and_with_the_hole_e": [-0.04, -1.23], "species'_gain_of_bader_electrons_with_the_hole": 0.1, "range_of_the_like_atoms'_initial-state_shifts_from_this_one_eV": [-0.13, 0.07], "correction_for_the_hole's_images_already_included_eV": 2.49}}, {"line": "N 1s", "atom": "N4", "which_is": "surface N bonded to 2 H and Si, and to Mg of the species", "atoms_like_it_with_itself": 2, "bond_lengths_ang": {"H": [1.02, 1.02], "Si": [1.77], "species Mg": [2.22]}, "height_over_the_clean_face's_outermost_heavy_atom_ang": 0.0, "binding_energy_eV": {"r²SCAN": 402.45, "HSE06": 402.45, "PBEsol": 402.43}, "shifts": [{"from": "the substrate's own line", "eV": {"r²SCAN": 2.03, "HSE06": 2.01, "PBEsol": 1.88}, "initial-state_part_in_r²SCAN_eV": 1.24, "final-state_part_in_r²SCAN_eV": 0.79}], "in_r²SCAN": {"bader_charge_without_and_with_the_hole_e": [-1.67, -1.46], "range_of_the_like_atoms'_initial-state_shifts_from_this_one_eV": [0.0, 0.16], "correction_for_the_hole's_images_already_included_eV": 2.14}}, {"line": "N 1s", "atom": "N5", "which_is": "surface N bonded to 2 Si, and to Mg of the species", "atoms_like_it_with_itself": 1, "bond_lengths_ang": {"Si": [1.66, 1.67], "species Mg": [2.0]}, "height_over_the_clean_face's_outermost_heavy_atom_ang": -1.5, "binding_energy_eV": {"r²SCAN": 399.21, "HSE06": 399.24, "PBEsol": 399.42}, "shifts": [{"from": "the substrate's own line", "eV": {"r²SCAN": -1.21, "HSE06": -1.2, "PBEsol": -1.13}, "initial-state_part_in_r²SCAN_eV": -1.28, "final-state_part_in_r²SCAN_eV": 0.07}], "in_r²SCAN": {"bader_charge_without_and_with_the_hole_e": [-2.29, -1.69], "correction_for_the_hole's_images_already_included_eV": 1.98}}], "agreement_of_the_functionals": {"shifts_whose_sign_they_agree_on": 5, "shifts_whose_sign_they_disagree_on": 0, "their_mean_span": "0.08 eV, or 4% of the shifts' mean size"}, "clean_face's_top_atoms'_binding_energies_in_r²SCAN_eV": ["N bonded to 2 H and Si, 0.0 Å deep: 402.16", "N bonded to H and 2 Si, 1.5 Å deep: 400.95", "N bonded to 3 Si, 1.2 Å deep: 400.59", "N bonded to 3 Si, 2.9 Å deep: 400.64"], "structure": {"about": "In Å, with z along the outward normal. The atoms with lines are numbered, and the rest of the species and the slab's nearest atoms follow.", "cell_ang": [[13.158, 0.0, 0.0], [-6.579, 11.395, 0.0], [0.0, 0.0, 22.0]], "atoms": ["Mg1 0.00 0.00 0.00", "C2 -0.17 -1.22 1.98", "C3 1.16 0.41 2.91", "N4 2.22 0.13 -0.10", "N5 0.13 1.22 -1.58", "C 1.08 -1.79 2.30", "C 1.89 -0.79 2.87", "C -0.12 0.16 2.37", "H -1.06 -1.77 1.70", "H 1.36 -2.82 2.15", "H 2.91 -0.92 3.22", "H 1.50 1.36 3.30", "H -0.96 0.84 2.42", "H 2.62 -0.35 0.71", "H 2.12 1.11 0.19", "Si -0.51 2.75 -1.51", "Si 0.61 0.38 -2.93", "Si 3.26 0.09 -1.53", "N -2.27 0.08 -0.11", "H 0.86 -3.85 0.13", "H -2.57 0.56 0.73", "H 1.56 -2.23 -0.77", "H -2.67 -0.86 -0.10", "H -0.64 -4.19 0.73", "N -2.24 2.56 -1.34", "H -1.49 -2.46 -0.93", "N -0.07 3.58 -2.98", "N -0.06 -1.25 -2.81", "N 4.31 -1.26 -1.33", "N 2.34 0.14 -2.98", "N 0.16 1.16 -4.43", "N 4.28 1.47 -1.57", "N -0.12 3.69 -0.10", "N -0.12 -3.94 -0.09", "Si -2.86 0.98 -1.53", "H -0.58 3.39 0.75", "H 4.17 -3.13 0.78"]}, "run_times": ["the ground state of a slab in VASP, in PBEsol and then r²SCAN and then HSE06, with its answer to a field (169 atoms): 1,661 s on 16 vCPUs (AMD EPYC).", "a core hole of a slab in VASP, in PBEsol and then r²SCAN and then HSE06, 5 runs (169 atoms): 722 to 1,061 s each on 16 vCPUs (AMD EPYC, Intel Xeon)."]}